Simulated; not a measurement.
{"formula": "KBiP4O12", "space_group": "P2_1/c", "property": "elastic stiffness", "method": {"name": "r²SCAN, from the stresses under strains of about 1% with the atoms relaxed, at 0 K", "program": "dft", "known_error": "In our tests of r²SCAN on semiconductors and insulators without moments, the bulk modulus was typically 6% from the measured one (167 crystals), and the shear modulus 4%, mostly too high (57)."}, "notes": ["The constants are the independent ones, in Voigt's notation, with x along a and y in the plane of a and b.", "The first three moduli are a polycrystal's, as Hill's means of Reuss's and Voigt's bounds, and they give the sound speeds and the Debye temperature. The hydrostatic bulk modulus is a single crystal's, in the limit of zero pressure. The minimum conductivity is Cahill's estimate of what vibrations alone would carry in the same solid fully disordered, at high temperature, and isn't the crystal's.", "An elastically stable crystal can still have unstable vibrations.", "The values leave out spin–orbit coupling.", "The remaining notes are on the crystal's structure and ground state.", "With spin–orbit coupling a gap in r²SCAN is usually too narrow, so it needn't be nearer the real one than the gap without."], "caution": "The crystal's structure or ground state is in some doubt; see the notes after the results.", "structure": {"cell": {"a": 10.49, "b": 9.05, "c": 12.838, "beta": 126.09}, "sites": [["K", "4e", 0.2541, 0.0752, 0.0465], ["Bi", "4e", 0.3154, 0.7255, 0.8147], ["P", "4e", 0.017, 0.022, 0.2644], ["P", "4e", 0.1957, 0.6047, 0.0167], ["P", "4e", 0.3165, 0.1703, 0.3559], ["P", "4e", 0.3834, 0.0955, 0.7395], ["O", "4e", 0.0348, 0.5471, 0.8876], ["O", "4e", 0.0576, 0.5888, 0.7018], ["O", "4e", 0.1429, 0.5894, 0.3193], ["O", "4e", 0.147, 0.1512, 0.3281], ["O", "4e", 0.1567, 0.7103, 0.0832], ["O", "4e", 0.257, 0.0497, 0.5928], ["O", "4e", 0.271, 0.2051, 0.7505], ["O", "4e", 0.3052, 0.6506, 0.9848], ["O", "4e", 0.3618, 0.0351, 0.3182], ["O", "4e", 0.4202, 0.2352, 0.4875], ["O", "4e", 0.4303, 0.5339, 0.3269], ["O", "4e", 0.4892, 0.6853, 0.7474]], "relaxed_in": "r²SCAN", "starting_structure": "a measured one from the Crystallography Open Database"}, "values": {"bulk_modulus_GPa": 56.6, "shear_modulus_GPa": 29.5, "young_modulus_GPa": 75.4, "poisson_ratio": 0.28, "elastically_stable": true, "elastic_constants_GPa": {"C11": 89.0, "C12": 46.4, "C13": 33.6, "C22": 95.3, "C23": 48.3, "C33": 92.3, "C44": 44.1, "C55": 28.6, "C66": 36.0, "C15": -6.7, "C25": -14.6, "C35": -14.6, "C46": -15.4}, "density_g_per_cm3": 3.8, "hydrostatic_bulk_modulus_GPa": 53.9, "bulk_modulus_bounds_GPa": [53.9, 59.2], "shear_modulus_bounds_GPa": [27.4, 31.6], "universal_anisotropy_index": 0.88, "bulk_over_shear_modulus": 1.92, "young_moduli_along_x_y_z_GPa": [64.8, 57.6, 64.3], "linear_compressibilities_along_x_y_z_per_TPa": [6.6, 4.85, 7.1], "longitudinal_sound_speed_km_per_s": 5.02, "transverse_sound_speed_km_per_s": 2.78, "mean_sound_speed_km_per_s": 3.1, "debye_temperature_K": 386, "minimum_lattice_thermal_conductivity_W_per_m_K": 1.0}, "ground_state": {"method": "r²SCAN", "program": "dft", "energy_above_hull_meV_per_atom": 0, "magnetic_order": "none"}, "notes_on_the_results": {"notes": ["The remaining notes are on the crystal's structure and ground state.", "The ground state's band edges weren't searched for again with spin–orbit coupling, so its gap with that may be too wide.", "Without spin–orbit coupling, a wide gap in r²SCAN of an oxide of Bi is typically within about 10% of the measured edge of absorption."]}, "run_times": {"this_property": ["r²SCAN relaxation in a fixed cell for the elastic constants, 9 runs (72 atoms, 24 k-points): from 66 s (4 steps) to 2.6 min (9 steps) on 16 vCPUs (Intel Xeon), summing to 18 min."]}}